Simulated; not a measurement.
{"reaction": "As(NMe2)2 → As(NMe2) + NMe2", "what": "Loss of NMe2 from bis(dimethylamido)arsenic as a radical, in the gas", "ligands": {"NMe2": "dimethylamido"}, "about": "Each species is calculated as one uncharged molecule in vacuum, in its lowest form found, whatever its form in a real solid, liquid or vapour. Molecules are chosen to fill series, and some have never been made.", "series": ["Loss of NMe2 from M(NMe2)2 as a radical, in the gas", "Loss of X from AsX2 as a radical, in the gas", "Loss of NMe2 from As(NMe2)ₙ as a radical, in the gas"], "method": {"program": "The DFT code, in Gaussian basis sets, with all electrons and scalar relativity (X2C).", "structures": "Shapes, conformers and spins were searched with the learned potential OrbMol-v2. The lowest few of each spin were then relaxed in PBE0-D3(BJ), which also gave the harmonic vibrations. That used x2c-TZVPPall on C and H, and the energies' basis on other atoms.", "energies": "Single points on those structures, each with a search for lower electronic states, in x2c-TZVPPall (quadruple zeta from K on) with added diffuse functions, and with no counterpoise correction. Open shells are unrestricted, and so is a singlet where that lowers it. Each species has the spin that is lowest in ωB97M-V, which is the main method. ωB97M(2) is a double hybrid.", "CCSD(T)": "On restricted Hartree–Fock orbitals, in x2c-TZVPPall, plus MP2's change on going to x2c-QZVPPall with added diffuse functions. Hf to Hg instead have cc-pwCVTZ-PP and cc-pwCVQZ-PP, with core potentials. The valence is correlated, with any shells just under it, and the rest is frozen. It isn't extrapolated to a complete basis.", "thermal_terms": "An ideal gas at 1 bar, of rigid rotors with PBE0-D3(BJ)'s unscaled harmonic vibrations. The entropy of modes under about 100 cm⁻¹ is damped by Grimme's formula. Only one conformer counts, so entropies and free energies of floppy molecules are rough. All the methods share these terms, and the spin–orbit shift.", "charges_and_bond_orders": "Intrinsic charges and spin populations come from the DFT code's own form of intrinsic atomic orbitals, and bond orders are Wiberg–Mayer indices in similar orbitals.", "spin_orbit_coupling": "Only degenerate radicals' first-order lowering is counted, from their PBE0 orbitals, or for a free atom from the DFT code's built-in PBE atom."}, "check_against_measurements": "This reaction counts as unchecked, as the check had too few cases like it. On 36 measured main-group bond enthalpies (nearly all to H, halogens or alkyls, and none of them to Ga or In), ωB97M-V is off by a mean of 10 kJ/mol (3.1%), and passes the marks that were set beforehand.", "check_of_the_search": "Of 139 random reactions that were searched again, with 2.5 times the effort and other random starts, 0 of 263 species and 2 of 32 saddles came out over 4 kJ/mol lower. The largest fall in a barrier was 41 kJ/mol (13%). The reaction enthalpies moved by a mean of 0.1 kJ/mol (0.04%). That leaves out 1 whose repeat hadn't ended.", "doubts": ["Some of these results are doubtful; see the notes after them."], "products_less_reactants": {"enthalpy_at_298_K_kJ_per_mol": {"ωB97M-V": 229.9, "PBE0-D3(BJ)": 228.1, "r²SCAN-D4": 218.6, "ωB97M(2)": 237.7, "CCSD(T)": 233.2}, "agreement": "The 5 values agree on its sign. They span 19 kJ/mol, or 8% of ωB97M-V's.", "its_parts_kJ_per_mol": {"ωB97M-V electronic energy": 240.6, "spin–orbit shift": 0.0, "PBE0-D3(BJ) zero-point energy": -12.1, "heating to 298 K": 1.4}, "PBE0-D3(BJ)_entropy_at_298_K_J_per_mol_K": 168, "ωB97M-V_Gibbs_energy_at_1_bar_kJ_per_mol": {"298 K": 180, "500 K": 145, "700 K": 110}, "D3(BJ)_dispersion's_part_of_PBE0's_value_kJ_per_mol": 14.0}, "the_broken_bond_in_PBE0-D3(BJ)": {"ligand": "NMe2", "distances_Å": {"As–N": 1.838}, "bond_order": 1.0, "relaxed_force_constant_N_per_m": 282, "ligand's_intrinsic_charge_e": -0.24, "ligand's_Bader_charge_e": -0.46, "electronic_energy_to_part_the_unrelaxed_fragments_kJ_per_mol": 253, "their_relaxation_afterwards_kJ_per_mol": {"the rest": -13, "the ligand": -2}}, "ceilings_on_the_rate": {"method": "A rough ceiling, as no path was searched: the equilibrium constant, times the rate at which the two products would rejoin if every collision of hard spheres 5 Å across did so, and at most kT/h. A barrier to rejoining, a change of spin or the need to line up makes the real rate lower, perhaps by powers of ten. It's the forward rate alone, in the high-pressure limit, so a small molecule at a reactor's pressure can be far slower, and a surface far faster. The rates aren't checked against measurements, and an error of 10 kJ/mol changes one 8-fold at 300 °C. The methods share their entropies, whose error can be tenfold too, and isn't in the spread.", "200 °C": {"log10_of_the_rate_per_s": {"ωB97M-V": -6.7, "PBE0-D3(BJ)": -6.5, "r²SCAN-D4": -5.4, "ωB97M(2)": -7.5, "CCSD(T)": -7.0}, "spread_across_methods_in_powers_of_ten": 2.1, "in_ωB97M-V": {"set_by": "the products' parting", "ΔH_kJ_per_mol": 228, "log10_of_the_prefactor_of_exp(−ΔH/RT)_per_s": 18.5}}, "300 °C": {"log10_of_the_rate_per_s": {"ωB97M-V": -2.2, "PBE0-D3(BJ)": -2.1, "r²SCAN-D4": -1.2, "ωB97M(2)": -3.0, "CCSD(T)": -2.6}, "spread_across_methods_in_powers_of_ten": 1.7, "in_ωB97M-V": {"set_by": "the products' parting", "ΔH_kJ_per_mol": 227, "log10_of_the_prefactor_of_exp(−ΔH/RT)_per_s": 18.4}}, "400 °C": {"log10_of_the_rate_per_s": {"ωB97M-V": 0.8, "PBE0-D3(BJ)": 1.0, "r²SCAN-D4": 1.7, "ωB97M(2)": 0.2, "CCSD(T)": 0.6}, "spread_across_methods_in_powers_of_ten": 1.5, "in_ωB97M-V": {"set_by": "the products' parting", "ΔH_kJ_per_mol": 226, "log10_of_the_prefactor_of_exp(−ΔH/RT)_per_s": 18.4}}}, "species": [{"species": "As(NMe2)2", "name": "bis(dimethylamido)arsenic", "formula": "C4H12AsN2", "spin": "doublet", "⟨S²⟩_in_ωB97M-V": 0.754, "starts_relaxed": {"by the learned potential": 32, "by DFT, until clearly higher": 1}, "in_PBE0-D3(BJ)": {"bonds_to_the_centre": [{"ligand": "NMe2", "count": 2, "distances_Å": {"As–N": 1.838}, "bond_order": 1.0, "relaxed_force_constant_N_per_m": 282, "ligand's_intrinsic_charge_e": -0.24}], "angles_degrees": {"N–As–N": [96]}, "centre's_charge_e": {"intrinsic": 0.49, "Bader": 0.93}, "centre's_intrinsic_spin_population": 0.79, "dipole_moment_D": 0.79, "highest_filled_level_eV": -4.64, "orbital_gap_eV": 2.89, "zero_point_energy_kJ_per_mol": 429.8, "entropy_at_298_K_J_per_mol_K": 423, "strongest_harmonic_infrared_bands_[cm⁻¹,km/mol]": [[977, 207], [1232, 47], [1249, 49], [2972, 470], [3037, 174]], "atoms_Å": "As 0.000 0.000 0.000; C 1.884 1.959 0.613; N 1.614 0.841 -0.255; C 2.168 0.987 -1.578; H 2.963 2.058 0.778; H 1.524 2.914 0.202; H 1.413 1.805 1.586; H 1.824 1.909 -2.071; H 1.882 0.138 -2.198; H 3.263 1.023 -1.528; C -0.679 -2.364 -1.309; N 0.430 -1.525 -0.931; C 1.634 -2.258 -0.626; H -0.928 -3.113 -0.542; H -1.566 -1.756 -1.495; H -0.446 -2.905 -2.233; H 2.413 -1.573 -0.294; H 1.994 -2.782 -1.519; H 1.473 -3.009 0.161"}}, {"species": "As(NMe2)", "name": "(dimethylamido)arsenic", "formula": "C2H6AsN", "spin": "singlet", "⟨S²⟩_in_ωB97M-V": 0.537, "spins_tried": ["singlet", "triplet"], "electronic_energies_of_other_low_spins_over_this_one_kJ_per_mol": {"triplet": {"ωB97M-V": 1.2, "PBE0-D3(BJ)": -4.0, "r²SCAN-D4": -4.6, "ωB97M(2)": 3.3}}, "starts_relaxed": {"by the learned potential": 34, "by DFT, until clearly higher": 2}, "in_PBE0-D3(BJ)": {"bonds_to_the_centre": [{"ligand": "NMe2", "count": 1, "distances_Å": {"As–N": 1.786}, "bond_order": 1.34, "relaxed_force_constant_N_per_m": 413, "ligand's_intrinsic_charge_e": -0.09}], "centre's_charge_e": {"intrinsic": 0.09, "Bader": 0.38}, "centre's_intrinsic_spin_population": 0.0, "dipole_moment_D": 2.24, "highest_filled_level_eV": -5.12, "orbital_gap_eV": 2.9, "zero_point_energy_kJ_per_mol": 215.0, "entropy_at_298_K_J_per_mol_K": 312, "strongest_harmonic_infrared_bands_[cm⁻¹,km/mol]": [[1005, 88], [1228, 30], [1481, 29], [3005, 148], [3051, 60]], "atoms_Å": "As 0.000 0.000 0.000; C -0.803 -0.755 -2.625; N 0.256 -0.336 -1.735; C 1.542 -0.216 -2.383; H -1.741 -0.826 -2.078; H -0.574 -1.732 -3.066; H -0.924 -0.039 -3.446; H 1.498 0.518 -3.197; H 2.292 0.102 -1.663; H 1.848 -1.176 -2.816"}}, {"species": "NMe2", "name": "dimethylaminyl radical", "formula": "C2H6N", "smiles": "C[N]C", "spin": "doublet", "⟨S²⟩_in_ωB97M-V": 0.754}], "notes_on_the_results": {"doubts": ["In ωB97M-V, As(NMe2) is a mixture of spins (⟨S²⟩ is 0.54, against 0.00 for a pure singlet), and its energy isn't corrected for that.", "The methods disagree on the spin of As(NMe2): the triplet is lower in PBE0-D3(BJ) and r²SCAN-D4. Every value is for the singlet."]}, "run_times": ["search over shapes, conformers and spins, with the learned potential OrbMol-v2, 3 runs (9 to 19 atoms): 11 to 113 s each on 4 vCPUs (AMD EPYC).", "PBE0-D3(BJ) relaxations and vibrations, in the DFT code (19 atoms): 198 s on 8 vCPUs (AMD EPYC).", "single points in four functionals, with PBE0's charges and bond orders, in the DFT code (19 atoms): 98 s on 8 vCPUs (AMD EPYC).", "PBE0-D3(BJ) relaxations and vibrations, in the DFT code, 2 runs (9 to 10 atoms): 16 to 235 s each on 4 vCPUs (AMD EPYC).", "single points in four functionals, with PBE0's charges and bond orders, in the DFT code, 3 runs (9 to 10 atoms): 31 to 120 s each on 4 vCPUs (AMD EPYC).", "CCSD(T) in a triple-zeta basis, and MP2 in a quadruple-zeta one, in the DFT code, in which at least one calculation stopped for want of memory (19 atoms): 110 s on 16 vCPUs (AMD EPYC).", "CCSD(T) in a triple-zeta basis, and MP2 in a quadruple-zeta one, in the DFT code (19 atoms): 898 s on 32 vCPUs (AMD EPYC).", "CCSD(T) in a triple-zeta basis, and MP2 in a quadruple-zeta one, in the DFT code, 2 runs (9 to 10 atoms): 28 to 50 s each on 8 vCPUs (AMD EPYC).", "PBE0-D3(BJ) single points of the two unrelaxed fragments, in the DFT code (10 atoms): 32 s on 4 vCPUs (AMD EPYC)."]}